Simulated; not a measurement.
{"formula": "CaPd2Ge2", "space_group": "I4/mmm", "property": "optical response and colour of a metal", "method": {"name": "r²SCAN", "program": "dft", "known_error": "In our tests on 21 metals, its reflectance near 633 nm missed the measured one by 4 percentage points in the median, but by 19 to 28 in copper, TiN and AuAl₂, and in an earlier test by 38 in VN."}, "notes": ["The spectrum is that of independent particles, without local fields or spin–orbit coupling. The free electrons' damping isn't calculated, but taken as 0.1 eV. The transitions between bands are smeared by 0.1 eV, and their lifetimes, which would smooth peaks and dips, are left out.", "A reflectance is a flat surface's at normal incidence, and the colour is that of its mirror reflection in daylight. They and ε are means over polarisations. The film is free-standing and has that mean ε, and the sunlight is AM1.5G. The sphere is far smaller than the wavelength, and a value for a range is a mean over photon energy. The dip is the lowest clear local minimum from 390 to 750 nm, and its place is only rough.", "The lowest plasmon is taken as the first energy at which ε₁ rises through zero with an ε₂ under 2, or under 5 if that zero is sharp. The strongest peak of energy loss can lie far higher. Over 8 eV ε₁ often grazes zero, so the plasmon can be many eV wide, and another zero could have counted. Its energy hasn't been tested against measurement."], "caution": "The crystal's structure or ground state is in some doubt; see the notes after the results.", "structure": {"cell": {"a": 4.309, "c": 10.102}, "sites": [["Ca", "2a", 0, 0, 0], ["Pd", "4d", 0, 0.5, 0.25], ["Ge", "4e", 0, 0, 0.3762]], "relaxed_in": "r²SCAN", "starting_structure": "a calculated one from the Materials Project"}, "values": {"unscreened_plasma_energy_of_free_electrons_eV": 5.48, "least_unscreened_plasma_energy_over_polarisations_eV": 5.29, "polarisation_of_plasmon_and_onset": "none, as they are those of the mean ε", "lowest_plasmon_eV": 14.46, "interband_onset_eV": null, "reflectance_percent": {"450 nm": 35, "550 nm": 54, "633 nm": 57, "650 nm": 57}, "permittivity_at_633_nm": {"ε1": -5.7, "ε2": 11}, "dip_in_reflectance": {"wavelength_nm": 440, "reflectance_percent": 34}, "interband_ε2": {"0.5 eV": 49, "0.75 eV": 34, "1 eV": 20, "1.25 eV": 16, "1.5 eV": 13, "2 eV": 10, "3 eV": 9.1, "5 eV": 5.4}, "plasmonic_quality_−ε1/ε2_at_633_nm": 0.53, "colour_CIELAB": {"L*": 78, "a*": 1, "b*": 19, "C*": 19}, "sunlight_absorbed_by_an_opaque_piece_percent": 38, "daylight_through_a_10_nm_film_percent": 47, "width_of_hyperbolic_range_eV": 0.0, "absorption_of_a_small_sphere_in_water_um2_per_um3": {"400 to 700 nm": 29, "700 to 1350 nm": 6.9}, "mean_interband_ε2_from_800_to_2500_nm": 24}, "ground_state": {"method": "r²SCAN", "program": "dft", "energy_above_hull_meV_per_atom": 0, "magnetic_order": "none"}, "notes_on_the_results": {"notes": ["The free electrons' plasma energy is 5.48 eV (5.3 across c and 5.8 along c). The mean ε₁ first rises through zero at 2.60 eV, but with an ε₂ of 5.5 that is too damped to count as a plasmon. The lowest zero that is sharp, or has little loss, is the plasmon at 14.46 eV.", "Up to 8 eV, the mean ε₂ of the transitions between bands has a local peak of 9.1 at 3.1 eV. It is already over 1 at 0.3 eV, the lowest energy that is looked at, so no onset is given. A clear window, in which it stays under 1 just above the plasmon, is looked for only where the plasmon lies under 5 eV.", "At 633 nm, by axis, ε is −2.2 + 11i across c and −13 + 10i along c. Depending on the polarisation, it reflects 49% across c and 73% along c, a contrast of 25 points by the unrounded values.", "Between 0.5 and 5 eV, a small sphere of it in water absorbs with its most prominent peak at 2.63 eV, where its cross-section for each volume is 41 μm² per μm³ and ε is −3.7 + 3.7i for the polarisation that absorbs most. By 5 eV that cross-section has risen further, to 68. The sphere's plasmon needs ε₁ near −3.5 and a small ε₂.", "From 7.09 eV to 8 eV, the highest that is looked at, ε₁ is negative for one polarisation and positive for another, and that is the widest of several such stretches. But to count as hyperbolic it has to be larger in size than ε₂ in both, and no such range is 0.05 eV wide. Within that stretch it comes nearest at 7.40 eV, where ε is 0.69 + 4.2i across c and −0.87 + 5.2i along c.", "The remaining notes are on the crystal's structure and ground state.", "Learned potentials relaxed some other structures of this formula and put them higher, and DFT didn't calculate them, so one may still be lower."]}, "run_times": {"this_property": ["r²SCAN single point with independent-particle optics (5 atoms, 600 k-points, 43 empty bands): 4.5 min on 4 vCPUs (Intel Xeon)."]}}